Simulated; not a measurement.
{"formula": "MgHf", "space_group": "R-3m", "property": "optical response and colour of a metal", "method": {"name": "r²SCAN", "program": "dft", "known_error": "In our tests on 21 metals, its reflectance near 633 nm missed the measured one by 4 percentage points in the median, but by 19 to 28 in copper, TiN and AuAl₂, and in an earlier test by 38 in VN."}, "notes": ["The spectrum is that of independent particles, without local fields or spin–orbit coupling. The free electrons' damping isn't calculated, but taken as 0.1 eV. The transitions between bands are smeared by 0.1 eV, and their lifetimes, which would smooth peaks and dips, are left out.", "A reflectance is a flat surface's at normal incidence, and the colour is that of its mirror reflection in daylight. They and ε are means over polarisations. The film is free-standing and has that mean ε, and the sunlight is AM1.5G. The sphere is far smaller than the wavelength, and a value for a range is a mean over photon energy. The dip is the lowest clear local minimum from 390 to 750 nm, and its place is only rough.", "The lowest plasmon is taken as the first energy at which ε₁ rises through zero with an ε₂ under 2, or under 5 if that zero is sharp. The strongest peak of energy loss can lie far higher. Over 8 eV ε₁ often grazes zero, so the plasmon can be many eV wide, and another zero could have counted. Its energy hasn't been tested against measurement."], "caution": "The crystal's structure or ground state is in some doubt; see the notes after the results.", "structure": {"cell": {"a": 3.2, "c": 30.819}, "sites": [["Mg", "6c", 0, 0, 0.1244], ["Hf", "6c", 0, 0, 0.2945]], "relaxed_in": "r²SCAN", "starting_structure": "a calculated one from the Alexandria database"}, "values": {"unscreened_plasma_energy_of_free_electrons_eV": 3.9, "least_unscreened_plasma_energy_over_polarisations_eV": 2.75, "polarisation_of_plasmon_and_onset": "across c", "lowest_plasmon_eV": 14.73, "interband_onset_eV": null, "reflectance_percent": {"450 nm": 61, "550 nm": 64, "633 nm": 57, "650 nm": 57}, "permittivity_at_633_nm": {"ε1": -0.64, "ε2": 25}, "dip_in_reflectance": {"wavelength_nm": 650, "reflectance_percent": 57}, "interband_ε2": {"0.5 eV": 65, "0.75 eV": 35, "1 eV": 26, "1.25 eV": 38, "1.5 eV": 32, "2 eV": 25, "3 eV": 13, "5 eV": 5.3}, "plasmonic_quality_−ε1/ε2_at_633_nm": 0.03, "colour_CIELAB": {"L*": 84, "a*": -6, "b*": 0, "C*": 6}, "sunlight_absorbed_by_an_opaque_piece_percent": 37, "daylight_through_a_10_nm_film_percent": 16, "width_of_hyperbolic_range_eV": 0.0, "absorption_of_a_small_sphere_in_water_um2_per_um3": {"400 to 700 nm": 14, "700 to 1350 nm": 4.7}, "mean_interband_ε2_from_800_to_2500_nm": 36}, "ground_state": {"method": "r²SCAN", "program": "dft", "energy_above_hull_meV_per_atom": 41, "magnetic_order": "none"}, "notes_on_the_results": {"notes": ["The free electrons' plasma energy is 3.90 eV (4.4 across c and 2.8 along c). The plasmon is given for light polarised across c, where the crystal conducts best. That polarisation's ε₁ first rises through zero at 1.86 eV, but with an ε₂ of 21 that is too damped to count as a plasmon. The lowest zero that is sharp, or has little loss, is the plasmon at 14.73 eV.", "Up to 8 eV, the mean ε₂ of the transitions between bands has a local peak of 38 at 1.2 eV. For light polarised across c, the ε₂ of the transitions between bands is already over 1 at 0.3 eV, the lowest energy that is looked at, so no onset is given. A clear window, in which it stays under 1 just above the plasmon, is looked for only where the plasmon lies under 5 eV.", "At 633 nm, by axis, ε is 1.3 + 23i across c and −4.5 + 28i along c. Depending on the polarisation, it reflects 55% across c and 62% along c, a contrast of 7 points.", "The absorption of a small sphere of it in water has no strong, clear peak between 0.5 and 5 eV, but rises to 109 μm² per μm³ by 5 eV. The sphere's plasmon needs ε₁ near −3.5 and a small ε₂.", "From 0.35 eV to 1.54 eV, ε₁ is negative for one polarisation and positive for another, and that is the widest of several such stretches. But to count as hyperbolic it has to be larger in size than ε₂ in both, and no such range is 0.05 eV wide. Within that stretch it comes nearest at 0.89 eV, where ε is −21 + 29i across c and 23 + 30i along c.", "The remaining notes are on the crystal's structure and ground state.", "The crystal lies 41 meV per atom above another structure of this formula, one from Alexandria in space group P4/nmm."]}, "run_times": {"this_property": ["r²SCAN single point with independent-particle optics (4 atoms, 784 k-points, 74 bands, k·p interpolation between the k-points): 1.7 min on 4 vCPUs (Intel Xeon)."]}}